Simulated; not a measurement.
{"material": "amorphous B₅₂Mg₂₀Ca₁₄Zr₁₄ oxide", "family": "silicate glasses and oxynitrides", "design": {"base": "B", "second": "Ca", "second_percent": 14, "third": "Mg", "third_percent": 20, "fourth": "Zr", "fourth_percent": 14, "nitrogen": 0}, "nominal_atomic_percent": {"B": 21.67, "Ca": 5.83, "Mg": 8.33, "O": 58.33, "Zr": 5.83}, "method": "One cell of this glass, which learned potentials quenched from the melt and DFT then relaxed. One cell's values scatter about the glass's. Springs kept the hot anions from pairing. So fast a quench leaves more disorder than a real glass has, and the composition may really crystallise or unmix. VASP then calculated the cells in r²SCAN+rVV10 at one k-point, without spin. A cell counts as relaxed if no force is over 0.15 eV/Å. A learned potential proposes how the ions follow a strain or a field, and directions in which it slides are pinned. That can leave one cell's modulus a fifth too high. The moduli are Voigt's averages, an upper bound. Neighbours are counted within 1.32 times the cation's usual distance to its three nearest anions, and their means are over the cations. The mean bond length averages each kind of bond's median. The formation energy is from the elements' crystals and molecules, whose runs had their own cutoff and k-meshes, with no correction. The electrons' responses are plain r²SCAN's. The spectrum is of independent electrons on a finer mesh, with the empty bands raised by HSE06's shift. Tauc's line is fitted where α is 30,000 to 200,000 per cm, and no gap is given where it ends well below the cells' lowest transitions. The index is at 633 nm, from ε∞ in a finite field, with that spectrum's dispersion.", "check_against_measurements": {"summary": "Against measurements on dense films and bulk glasses of oxides and oxynitrides, this method's mean error, and its root-mean-square error in a change, were: density 1% low and 5% (45 cases); Young's modulus 18% low and 21% (29 cases); index 1% high and 3% (34 cases); dielectric constant κ 3% low and 37% (76 cases); Tauc gap 13% low and 23% (31 cases, and 1 with no value). Over amorphous materials of all sorts, they were 1% high and 2% for 50 bond lengths, and 1% high and 13% for 53 coordination numbers. No formation energy or thermal conductivity was compared.", "properties": {"density": {"bar": "met", "least_change_taken_as_resolved": "12%"}, "Young's modulus": {"bar": "missed, with an error in a change of 21% (23% among films), against a bar of 11% and 64% for predicting no change", "least_change_taken_as_resolved": "26%"}, "refractive index": {"bar": "missed, with an error in a change of 4.1% among films, against a bar of 3.5% and 19% for predicting no change", "least_change_taken_as_resolved": "7%"}, "dielectric constant κ": {"bar": "missed, with an error in a change of 37% (45% among films), against a bar of 15% and 90% for predicting no change", "least_change_taken_as_resolved": "57%"}, "Tauc gap": {"bar": "missed, with an error in a change of 23%, against a bar of 9% and 39% for predicting no change", "least_change_taken_as_resolved": "26%"}, "mean bond length": {"bar": "missed, with an error in a change of 2.7% among films, against a bar of 2% and 22% for predicting no change", "least_change_taken_as_resolved": "4%"}, "mean coordination number": {"bar": "missed, with an error in a change of 13% (15% among films), against a bar of 10% and 69% for predicting no change", "least_change_taken_as_resolved": "17%"}}}, "atoms_in_the_cell": {"B": 22, "Ca": 6, "Mg": 8, "O": 59, "Zr": 6}, "density_g_per_cm3": 3.139, "youngs_modulus_gpa": 75.117, "mean_coordination": 4.476, "mean_bond_length_angstrom": 1.9, "formation_energy_ev_per_atom": -2.943, "static_dielectric_constant": 9.467, "refractive_index": 1.717, "tauc_gap_ev": 5.868, "bulk_modulus_gpa": 58.021, "shear_modulus_gpa": 29.246, "electronic_dielectric_constant": 2.891, "hse06_gap_between_levels_at_gamma_ev": 5.815, "failures": [], "structure_from_the_learned_potential": {"cubic_cell_side_angstrom": 10.501, "positions_angstrom": {"B": [[4.196, 5.498, 0.344], [5.772, 1.374, 4.675], [5.937, 2.19, 2.494], [3.9, 7.489, 4.754], [1.423, 7.869, 5.082], [0.213, 8.534, 8.051], [8.892, 0.237, 5.046], [0.379, 4.225, 3.649], [6.717, 5.996, 0.431], [8.29, 6.014, 5.817], [3.615, 2.183, 0.505], [0.144, 6.524, 6.604], [3.525, 0.617, 7.667], [9.158, 3.318, 8.244], [0.237, 8.35, 0.418], [6.499, 7.647, 9.165], [3.241, 10.012, 1.205], [2.695, 1.31, 2.816], [9.553, 2.04, 0.475], [8.013, 8.447, 2.146], [0.909, 4.136, 7.54], [4.575, 5.466, 5.905]], "Ca": [[0.34, 9.787, 2.625], [1.173, 1.862, 6.015], [3.16, 7.387, 2.097], [6.208, 5.885, 3.429], [6.354, 0.183, 7.08], [3.495, 7.569, 8.137]], "Mg": [[5.677, 9.732, 2.974], [4.868, 9.956, 9.867], [8.164, 4.087, 2.241], [7.025, 4.6, 8.263], [3.513, 3.467, 3.782], [1.313, 10.311, 9.236], [9.888, 6.348, 1.453], [9.883, 5.981, 9.134]], "O": [[3.148, 2.287, 1.879], [10.062, 9.729, 8.253], [4.647, 1.437, 0.131], [4.377, 9.338, 1.513], [4.287, 1.785, 7.481], [2.165, 0.695, 7.678], [9.758, 7.616, 10.265], [8.157, 2.645, 7.613], [6.409, 0.989, 2.053], [4.738, 7.545, 3.733], [4.172, 6.847, 5.976], [7.445, 8.375, 8.534], [2.504, 0.037, 2.324], [2.658, 8.074, 4.472], [10.42, 3.692, 4.801], [0.058, 9.717, 0.334], [8.529, 2.686, 1.096], [8.845, 4.294, 9.119], [0.354, 5.385, 7.488], [7.752, 9.019, 0.971], [0.506, 5.254, 0.109], [3.252, 5.244, 1.302], [1.086, 7.809, 1.342], [7.736, 5.791, 1.299], [1.473, 8.393, 8.511], [3.951, 5.455, 9.52], [2.825, 10.088, 10.451], [5.418, 5.949, 0.937], [7.368, 6.836, 5.261], [10.095, 4.671, 2.575], [4.472, 4.869, 4.71], [5.26, 8.038, 9.466], [6.931, 6.303, 9.577], [7.109, 8.406, 3.172], [1.385, 6.907, 6.027], [9.232, 7.894, 2.56], [6.12, 3.299, 1.737], [6.731, 1.882, 5.496], [2.442, 1.704, 4.053], [0.002, 3.099, 7.794], [9.018, 10.285, 3.764], [2.2, 3.833, 7.329], [5.398, 0.093, 4.735], [0.38, 8.607, 4.657], [8.035, 4.974, 6.616], [9.001, 1.21, 10.015], [9.507, 1.364, 5.462], [0.359, 2.229, 0.798], [9.614, 6.367, 5.502], [5.021, 4.889, 7.071], [2.905, 3.014, 10.186], [7.627, 4.163, 4.051], [4.229, 9.958, 7.885], [6.715, 0.25, 9.466], [5.22, 2.266, 3.701], [5.918, 3.372, 9.305], [10.002, 7.504, 7.461], [1.724, 4.254, 3.271], [8.234, 9.831, 5.879]], "Zr": [[6.802, 1.986, 0.037], [8.741, 8.281, 4.642], [8.389, 3.143, 5.52], [4.055, 3.595, 8.397], [8.58, 9.654, 9.716], [1.445, 3.987, 1.128]]}}, "structure_relaxed_by_dft": {"cubic_cell_side_angstrom": 10.461, "positions_angstrom": {"B": [[4.194, 5.504, 0.315], [5.745, 1.344, 4.654], [5.904, 2.181, 2.502], [3.906, 7.516, 4.78], [1.417, 7.862, 5.087], [0.194, 8.515, 7.978], [8.843, 0.232, 5.009], [0.406, 4.226, 3.653], [6.734, 5.965, 0.403], [8.237, 5.947, 5.772], [3.606, 2.184, 0.497], [0.119, 6.48, 6.554], [3.534, 0.617, 7.622], [9.076, 3.226, 8.251], [0.244, 8.322, 0.399], [6.495, 7.635, 9.105], [3.207, 9.964, 1.181], [2.68, 1.313, 2.801], [9.55, 2.008, 0.504], [7.987, 8.4, 2.124], [0.863, 4.108, 7.522], [4.584, 5.47, 5.894]], "Ca": [[0.312, 9.781, 2.616], [1.177, 1.841, 5.99], [3.114, 7.352, 2.156], [6.182, 5.869, 3.38], [6.354, 0.19, 7.059], [3.473, 7.551, 8.128]], "Mg": [[5.612, 9.634, 2.979], [4.855, 9.921, 9.841], [8.173, 4.048, 2.252], [6.96, 4.577, 8.221], [3.505, 3.463, 3.799], [1.296, 10.299, 9.182], [9.855, 6.332, 1.441], [9.749, 5.932, 9.106]], "O": [[3.146, 2.29, 1.871], [10.016, 9.719, 8.195], [4.636, 1.436, 0.114], [4.332, 9.265, 1.498], [4.299, 1.789, 7.411], [2.175, 0.709, 7.648], [9.728, 7.587, 10.202], [8.074, 2.578, 7.584], [6.335, 0.969, 2.055], [4.728, 7.555, 3.741], [4.189, 6.854, 5.989], [7.422, 8.379, 8.458], [2.48, 0.041, 2.302], [2.663, 8.116, 4.517], [10.408, 3.683, 4.804], [0.058, 9.693, 0.329], [8.525, 2.533, 1.237], [8.753, 4.188, 9.151], [0.291, 5.352, 7.467], [7.726, 8.971, 0.943], [0.481, 5.227, 0.082], [3.254, 5.253, 1.286], [1.092, 7.784, 1.33], [7.752, 5.742, 1.273], [1.453, 8.375, 8.449], [3.924, 5.469, 9.454], [2.808, 10.07, 10.384], [5.432, 5.925, 0.901], [7.305, 6.784, 5.245], [10.084, 4.67, 2.57], [4.465, 4.882, 4.693], [5.259, 8.004, 9.438], [6.97, 6.291, 9.511], [7.071, 8.327, 3.14], [1.373, 6.847, 5.984], [9.216, 7.869, 2.547], [6.126, 3.303, 1.764], [6.757, 1.834, 5.427], [2.415, 1.703, 4.04], [10.424, 3.056, 7.773], [8.929, 10.238, 3.724], [2.164, 3.816, 7.311], [5.349, 0.07, 4.724], [0.367, 8.599, 4.662], [8.017, 4.939, 6.624], [9.002, 1.254, 9.933], [9.503, 1.338, 5.417], [0.4, 2.223, 0.791], [9.564, 6.309, 5.44], [5.032, 4.867, 7.049], [2.899, 3.027, 10.141], [7.637, 4.194, 4.067], [4.24, 9.922, 7.856], [6.691, 0.267, 9.449], [5.181, 2.267, 3.709], [5.865, 3.392, 9.309], [9.935, 7.494, 7.378], [1.753, 4.277, 3.274], [8.199, 9.783, 5.858]], "Zr": [[6.793, 1.999, 0.053], [8.69, 8.229, 4.638], [8.382, 3.116, 5.513], [4.026, 3.58, 8.36], [8.548, 9.649, 9.665], [1.452, 3.996, 1.126]]}}, "run_times": ["melt and quench on the learned potential PET-MAD-S 1.6 (with VASP's single points, to correct its pressure), 6 runs (101 to 103 atoms): 3,560 to 3,799 s each on 4 vCPUs (Intel Xeon).", "r²SCAN+rVV10 relaxation in VASP, 6 runs (101 to 103 atoms): 378 to 1,319 s each on 16 vCPUs (AMD EPYC, Intel Xeon).", "r²SCAN response to a field in VASP, 4 runs (101 to 103 atoms): 827 to 1,421 s each on 16 vCPUs (AMD EPYC, Intel Xeon).", "r²SCAN+rVV10 force constants in VASP, 4 runs (101 to 103 atoms): 491 to 785 s each on 16 vCPUs (AMD EPYC, Intel Xeon).", "r²SCAN+rVV10 elastic constants in VASP, 6 runs (101 to 103 atoms): 594 to 1,136 s each on 16 vCPUs (AMD EPYC, Intel Xeon).", "HSE06 levels in VASP, 4 runs (101 to 103 atoms): 121 to 216 s each on 16 vCPUs (AMD EPYC, Intel Xeon).", "r²SCAN optical spectrum in VASP, 4 runs (101 to 103 atoms): 336 to 718 s each on 16 vCPUs (AMD EPYC, Intel Xeon)."]}